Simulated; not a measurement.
{"material": "VB on Si(110)", "family": "metallic compounds on silicon and germanium", "design": {"semiconductor": "Si", "face": "(110)", "contact": "VB"}, "name": "VB on Si(110)", "semiconductor": "Si", "semiconductor_face": "(110)", "contact": "VB", "contact_structure": "relaxed from COD 2107291", "contact_space_group": "Cmcm", "spin": "none, so any magnetic order is left out", "terminating_element": null, "segregated_element": null, "method": "Periodic cells of alternating semiconductor and contact, each with two interfaces and its own orientation of the contact, which takes the strain. The learned potential PET-MAD chose each cell's endings and arrangement. Our DFT code then relaxed all but the semiconductor's middle in r²SCAN (PAW, 480 eV). A barrier joins r²SCAN's Fermi level to the bulk's HSE06 band edges through the electrostatic potential in that middle, with spin–orbit coupling in the valence edge. It and the interface energy are means of the cell's two interfaces. The interface energy is against the bulk semiconductor and the strained contact, whose strain energy is the learned potential's, at the chemical potentials given, which are in the middle of any range that is left free, and against the pure element for any added atoms. That with no reservoir has each cell at the potentials that favour it least, of those that the two crystals allow. A relaxation has settled once its forces are under 0.12 eV/Å and the next step promises under 0.03 eV, or once they are under 0.35 eV/Å and two steps have gained under 0.03 eV.", "check_against_measurements": {"summary": "This method failed its comparison with measurements on such contacts. Against published barriers of 12 compound contacts on Si and Ge, half of them sputtered nitrides and most with one reading, it was 0.30 eV off (root mean square). The difference between two contacts was 0.36 eV off, which is worse than the 0.26 eV of predicting none, and had the right sign in only 7 of 18 pairs that differ by 0.2 eV or more. Three of the nitrides, including the worst miss, had an amorphous layer at the interface, which the calculation lacks, but it fails without them too. SiGe and interface energies are unchecked. So these values are this method's, and aren't known to be a real contact's.", "properties": {}}, "notes": ["with one cell, the barrier is that of the arrangement found, and another search could give a different one", "every interface is clean and at 0 K; the search lets the outer 3 to 4 Å of each crystal mix, which for a reactive metal can take up most or all of the contact, as that may be only 11 Å thick", "the search is short and can miss the lowest arrangement, and the barriers have no image lowering or band bending", "the k-mesh is shifted to leave out the zone's centre, so states at a band's very edge aren't sampled; a negative barrier means that the Fermi level lies in the band, and its size is rough", "VASP supplied the band edges' small steps from the k-mesh to the true extrema, and the spin–orbit shift"], "electron_barrier_eV": 0.53, "hole_barrier_eV": 0.59, "hse06_band_gap_eV": 1.12, "interface_energy_J_per_m2": 1.52, "interface_energy_with_no_reservoir_J_per_m2": 1.69, "values_are": "means over the cells", "cells_without_a_result": 0, "barrier_standard_error_eV": 0.14, "barrier_standard_error_is": "from the 0.14 eV by which such a contact's cells usually scatter", "chemical_potentials_against_the_elements_eV": {"Si": 0.0, "V": -0.92, "B": -0.92}, "cells": [{"contact_face": "(010)", "contact_strains_percent": [3.6, 0.1], "area_angstrom2": 83.7, "formula": "B72Si104V74", "electron_barrier_eV": 0.53, "hole_barrier_eV": 0.59, "interface_energy_J_per_m2": 1.52, "k_mesh": [4, 4, 1], "largest_force_eV_per_angstrom": 0.072, "relaxation_settled": true, "thickest_mixed_layer_angstrom": 0.1, "contact_atoms": 146, "contact_atoms_over_3.6_angstrom_from_the_semiconductors": 90, "structure_from_the_learned_potential": {"lattice_angstrom": [[7.693, 5.44, 0.0], [-7.693, 5.44, 0.0], [2.973, -1.523, 40.837]], "species": ["V", "V", "V", "V", "V", "V", "V", "V", "V", "B", "B", "B", "B", "B", "B", "B", "B", "B", "B", "B", "B", "B", "B", "B", "B", "B", "B", "V", "V", "V", "V", "V", "V", "V", "V", "V", "Si", "Si", "Si", "Si", "Si", "Si", "V", "Si", "Si", "Si", "Si", "Si", "Si", "Si", "Si", "Si", "Si", "Si", "Si", "Si", "Si", "Si", "Si", "Si", "Si", "Si", "Si", "Si", "Si", "Si", "Si", "Si", "Si", "Si", "Si", "Si", "Si", "Si", "Si", "Si", "Si", "Si", "Si", "Si", "Si", "Si", "Si", "Si", "Si", "Si", "Si", "Si", "Si", "Si", "Si", "Si", "Si", "Si", "Si", "Si", "Si", "Si", "Si", "Si", "Si", "Si", "Si", "Si", "Si", "Si", "Si", "Si", "Si", "Si", "Si", "Si", "Si", "Si", "Si", "Si", "Si", "Si", "Si", "Si", "Si", "Si", "Si", "Si", "Si", "Si", "Si", "Si", "Si", "Si", "Si", "Si", "Si", "Si", "Si", "V", "Si", "Si", "Si", "Si", "Si", "Si", "V", "V", "V", "V", "V", "V", "V", "V", "V", "B", "B", "B", "B", "B", "B", "B", "B", "B", "B", "B", "B", "B", "B", "B", "B", "B", "B", "V", "V", "V", "V", "V", "V", "V", "V", "V", "V", "V", "V", "V", "V", "V", "V", "V", "V", "B", "B", "B", "B", "B", "B", "B", "B", "B", "B", "B", "B", "B", "B", "B", "B", "B", "B", "V", "V", "V", "V", "V", "V", "V", "V", "V", "V", "V", "V", "V", "V", "V", "V", "V", "V", "B", "B", "B", "B", "B", "B", "B", "B", "B", "B", "B", "B", "B", "B", "B", "B", "B", "B", "V", "V", "V", "V", "V", "V", "V", "V", "V"], "cartesian_positions_angstrom": [[1.605, 5.217, -15.617], [4.18, 7.037, -15.617], [-0.954, 3.407, -15.609], [5.891, 4.613, -15.605], [-0.105, 7.642, -15.605], [3.32, 2.798, -15.601], [-5.227, 4.016, -15.602], [0.761, 0.986, -15.595], [-2.669, 5.828, -15.595], [3.746, 4.915, -14.968], [2.04, 7.339, -14.968], [-0.54, 5.516, -14.947], [-1.365, 1.298, -14.946], [-3.083, 3.714, -14.935], [1.177, 3.101, -14.935], [-2.241, 7.949, -14.93], [0.335, 9.745, -14.929], [-4.8, 6.127, -14.916], [-2.226, 2.503, -14.004], [0.319, 4.312, -14.002], [-1.394, 6.73, -14.003], [7.18, 5.525, -14.002], [2.893, 6.127, -13.994], [2.029, 1.894, -13.989], [-3.936, 4.92, -13.988], [4.597, 3.722, -13.98], [1.19, 8.532, -13.981], [0.764, 6.416, -13.336], [5.022, 5.837, -13.335], [2.464, 4.042, -13.284], [3.32, 8.211, -13.286], [-0.954, 8.846, -13.244], [-3.526, 7.061, -13.246], [-6.072, 5.191, -13.243], [-0.113, 2.213, -13.235], [-1.792, 4.599, -13.233], [7.14, 5.484, -11.874], [-1.353, 6.774, -11.874], [2.006, 1.996, -11.839], [-3.906, 4.82, -11.839], [-2.324, 2.395, -11.779], [0.417, 4.424, -11.777], [2.895, 6.129, -11.763], [1.288, 8.301, -11.758], [4.5, 3.952, -11.754], [1.827, 6.89, -9.653], [3.958, 5.368, -9.652], [-5.743, 6.827, -9.573], [-3.855, 5.43, -9.572], [-1.816, 6.59, -9.574], [-0.09, 0.227, -9.572], [-2.02, 1.538, -9.537], [0.114, 5.28, -9.535], [-1.891, 8.14, -7.775], [-0.022, 9.551, -7.776], [1.914, 8.193, -7.705], [3.868, 4.06, -7.706], [1.962, 2.711, -7.653], [-3.871, 4.099, -7.656], [-1.956, 2.79, -7.601], [0.045, 4.02, -7.604], [1.924, 6.809, -5.783], [-1.91, 6.82, -5.795], [-1.924, 1.346, -5.753], [1.927, 1.342, -5.751], [-3.84, 5.462, -5.749], [-0.003, -0.014, -5.793], [0.007, 5.456, -5.752], [3.85, 5.436, -5.78], [-3.846, 4.08, -3.846], [0.0, 9.519, -3.846], [0.0, 4.08, -3.846], [3.846, 4.08, -3.846], [-1.923, 8.159, -3.846], [1.923, 2.72, -3.846], [1.923, 8.159, -3.846], [-1.923, 2.72, -3.846], [-1.923, 6.8, -1.923], [1.923, 1.36, -1.923], [1.923, 6.8, -1.923], [-1.923, 1.36, -1.923], [-7.693, 5.44, -1.923], [3.846, 5.44, -1.923], [-3.846, 5.44, -1.923], [0.0, 5.44, -1.923], [0.0, 9.519, 0.0], [3.846, 4.08, 0.0], [-3.846, 4.08, 0.0], [0.0, 4.08, 0.0], [1.923, 2.72, 0.0], [-1.923, 2.72, 0.0], [-1.923, 8.159, 0.0], [1.923, 8.159, 0.0], [1.923, 1.36, 1.923], [-1.923, 1.36, 1.923], [-1.923, 6.8, 1.923], [1.923, 6.8, 1.923], [3.846, 5.44, 1.923], [0.0, 5.44, 1.923], [-7.693, 5.44, 1.923], [-3.846, 5.44, 1.923], [3.846, 4.08, 3.846], [0.0, 4.08, 3.846], [0.0, 9.519, 3.846], [-3.846, 4.08, 3.846], [-1.923, 2.72, 3.846], [1.923, 8.159, 3.846], [1.923, 2.72, 3.846], [-1.923, 8.159, 3.846], [-1.918, 1.374, 5.793], [1.918, 6.777, 5.749], [1.918, 1.364, 5.781], [-1.931, 6.783, 5.753], [-0.012, 5.42, 5.795], [-3.849, 5.431, 5.782], [3.844, 5.457, 5.752], [0.0, 0.011, 5.754], [0.032, 9.449, 7.604], [-1.97, 8.221, 7.604], [3.808, 4.09, 7.656], [1.948, 8.14, 7.654], [-3.837, 4.045, 7.702], [1.9, 2.743, 7.706], [-0.035, 4.101, 7.775], [-1.903, 2.688, 7.775], [0.095, 10.702, 9.54], [-2.037, 6.962, 9.538], [-0.106, 5.653, 9.574], [5.86, 6.575, 9.573], [1.933, 6.812, 9.573], [3.821, 5.415, 9.576], [-3.751, 5.351, 9.651], [1.813, 1.429, 9.65], [-3.214, 3.938, 11.753], [1.269, 2.845, 11.755], [-4.813, 6.113, 11.769], [0.41, 9.844, 11.775], [-2.347, 7.818, 11.777], [3.773, 4.799, 11.839], [1.984, 7.424, 11.838], [-1.374, 1.322, 11.872], [-0.565, 5.465, 11.874], [5.885, 4.585, 13.23], [-0.133, 7.64, 13.231], [1.604, 5.178, 13.24], [4.147, 7.047, 13.243], [-0.973, 3.393, 13.244], [3.301, 2.757, 13.285], [-5.245, 4.028, 13.286], [-2.689, 5.823, 13.334], [0.745, 0.96, 13.334], [1.171, 3.078, 13.979], [-3.113, 3.708, 13.98], [3.741, 4.907, 13.988], [2.011, 7.32, 13.989], [-4.818, 6.113, 13.994], [-0.53, 5.512, 14.002], [-1.412, 1.276, 14.003], [0.302, 9.738, 14.002], [-2.244, 7.929, 14.003], [2.876, 6.114, 14.913], [0.318, 4.292, 14.926], [-2.259, 2.495, 14.927], [1.159, 8.527, 14.933], [4.593, 3.701, 14.933], [-1.383, 6.725, 14.944], [7.134, 5.502, 14.944], [2.022, 1.886, 14.966], [-3.964, 4.902, 14.966], [5.008, 5.815, 15.595], [0.744, 6.412, 15.595], [2.449, 4.003, 15.601], [3.303, 8.225, 15.602], [-0.122, 2.189, 15.605], [-1.818, 4.599, 15.605], [-0.971, 8.833, 15.61], [-3.529, 7.023, 15.618], [-6.105, 5.204, 15.618], [4.586, 3.699, 17.265], [2.019, 1.883, 17.27], [7.147, 5.51, 17.267], [2.875, 6.114, 17.258], [0.314, 4.302, 17.262], [-2.256, 2.487, 17.262], [1.164, 8.529, 17.265], [-1.396, 6.718, 17.267], [-3.961, 4.905, 17.27], [2.449, 3.999, 17.918], [-0.117, 2.185, 17.92], [5.011, 5.812, 17.918], [0.74, 6.415, 17.918], [-1.825, 4.603, 17.92], [3.302, 8.228, 17.918], [-0.971, 8.833, 17.921], [-3.534, 7.021, 17.923], [-6.101, 5.206, 17.923], [3.303, 2.791, 18.932], [0.737, 0.977, 18.933], [5.866, 4.604, 18.931], [1.594, 5.208, 18.93], [-0.971, 3.395, 18.93], [4.156, 7.02, 18.93], [-0.116, 7.625, 18.931], [-2.679, 5.812, 18.933], [-5.246, 3.998, 18.932], [1.165, 3.093, 19.588], [-1.4, 1.28, 19.588], [3.729, 4.906, 19.587], [-0.544, 5.51, 19.588], [-3.108, 3.696, 19.588], [2.02, 7.323, 19.588], [-2.254, 7.928, 19.588], [-4.818, 6.114, 19.589], [0.31, 9.74, 19.588], [3.301, 2.79, 21.249], [0.738, 0.978, 21.249], [5.866, 4.604, 21.248], [1.591, 5.208, 21.248], [-0.972, 3.395, 21.249], [4.156, 7.022, 21.248], [-0.117, 7.625, 21.249], [-2.681, 5.812, 21.25], [-5.245, 3.999, 21.249], [1.164, 3.093, 21.904], [-1.398, 1.28, 21.904], [3.728, 4.906, 21.902], [-0.546, 5.509, 21.906], [-3.108, 3.697, 21.906], [2.02, 7.323, 21.905], [-2.255, 7.926, 21.904], [-4.818, 6.114, 21.904], [0.312, 9.741, 21.903], [2.019, 1.884, 22.915], [7.149, 5.511, 22.912], [4.582, 3.697, 22.912], [0.309, 4.302, 22.917], [-2.253, 2.489, 22.917], [2.873, 6.115, 22.916], [-1.4, 6.719, 22.917], [-3.963, 4.906, 22.917], [1.166, 8.533, 22.916], [-0.117, 2.189, 23.572], [5.009, 5.813, 23.566], [2.444, 4.0, 23.57], [-1.827, 4.604, 23.578], [3.304, 8.232, 23.574], [0.734, 6.416, 23.574], [-3.538, 7.019, 23.572], [-6.099, 5.208, 23.57], [-0.971, 8.835, 23.567]]}, "structure_relaxed_in_r2scan": {"lattice_angstrom": [[7.693, 5.44, 0.0], [-7.693, 5.44, 0.0], [2.972, -1.524, 40.834]], "species": ["V", "V", "V", "V", "V", "V", "V", "V", "V", "B", "B", "B", "B", "B", "B", "B", "B", "B", "B", "B", "B", "B", "B", "B", "B", "B", "B", "V", "V", "V", "V", "V", "V", "V", "V", "V", "Si", "Si", "Si", "Si", "Si", "Si", "V", "Si", "Si", "Si", "Si", "Si", "Si", "Si", "Si", "Si", "Si", "Si", "Si", "Si", "Si", "Si", "Si", "Si", "Si", "Si", "Si", "Si", "Si", "Si", "Si", "Si", "Si", "Si", "Si", "Si", "Si", "Si", "Si", "Si", "Si", "Si", "Si", "Si", "Si", "Si", "Si", "Si", "Si", "Si", "Si", "Si", "Si", "Si", "Si", "Si", "Si", "Si", "Si", "Si", "Si", "Si", "Si", "Si", "Si", "Si", "Si", "Si", "Si", "Si", "Si", "Si", "Si", "Si", "Si", "Si", "Si", "Si", "Si", "Si", "Si", "Si", "Si", "Si", "Si", "Si", "Si", "Si", "Si", "Si", "Si", "Si", "Si", "Si", "Si", "Si", "Si", "Si", "Si", "V", "Si", "Si", "Si", "Si", "Si", "Si", "V", "V", "V", "V", "V", "V", "V", "V", "V", "B", "B", "B", "B", "B", "B", "B", "B", "B", "B", "B", "B", "B", "B", "B", "B", "B", "B", "V", "V", "V", "V", "V", "V", "V", "V", "V", "V", "V", "V", "V", "V", "V", "V", "V", "V", "B", "B", "B", "B", "B", "B", "B", "B", "B", "B", "B", "B", "B", "B", "B", "B", "B", "B", "V", "V", "V", "V", "V", "V", "V", "V", "V", "V", "V", "V", "V", "V", "V", "V", "V", "V", "B", "B", "B", "B", "B", "B", "B", "B", "B", "B", "B", "B", "B", "B", "B", "B", "B", "B", "V", "V", "V", "V", "V", "V", "V", "V", "V"], "cartesian_positions_angstrom": [[1.606, 5.22, -15.635], [4.183, 7.035, -15.634], [-0.953, 3.407, -15.618], [5.893, 4.616, -15.617], [-0.106, 7.639, -15.616], [3.316, 2.801, -15.606], [-5.222, 4.014, -15.607], [0.762, 0.983, -15.6], [-2.667, 5.833, -15.601], [3.752, 4.917, -14.978], [2.037, 7.338, -14.979], [-0.538, 5.516, -14.957], [-1.368, 1.299, -14.957], [-3.078, 3.715, -14.943], [1.173, 3.1, -14.943], [-2.242, 7.951, -14.928], [0.337, 9.743, -14.929], [-4.799, 6.128, -14.914], [-2.231, 2.5, -14.005], [0.326, 4.315, -14.005], [-1.394, 6.727, -14.002], [7.181, 5.527, -14.003], [2.894, 6.127, -14.02], [2.02, 1.892, -13.98], [-3.925, 4.924, -13.98], [4.602, 3.73, -13.988], [1.187, 8.524, -13.988], [0.759, 6.408, -13.319], [5.029, 5.846, -13.318], [2.461, 4.051, -13.286], [3.327, 8.204, -13.286], [-0.95, 8.847, -13.23], [-3.543, 7.073, -13.232], [-6.056, 5.181, -13.236], [-0.124, 2.222, -13.234], [-1.781, 4.594, -13.236], [7.173, 5.471, -11.879], [-1.382, 6.784, -11.88], [2.001, 2.022, -11.826], [-3.908, 4.788, -11.826], [-2.344, 2.422, -11.776], [0.438, 4.393, -11.777], [2.894, 6.127, -11.761], [1.295, 8.306, -11.764], [4.489, 3.948, -11.764], [1.782, 6.922, -9.678], [4.003, 5.325, -9.678], [-5.742, 6.834, -9.559], [-3.86, 5.414, -9.559], [-1.817, 6.586, -9.577], [-0.093, 0.224, -9.576], [-2.025, 1.558, -9.538], [0.114, 5.251, -9.538], [-1.891, 8.138, -7.777], [-0.021, 9.548, -7.778], [1.918, 8.182, -7.707], [3.862, 4.063, -7.707], [1.959, 2.708, -7.638], [-3.873, 4.098, -7.638], [-1.959, 2.788, -7.591], [0.045, 4.018, -7.592], [1.923, 6.807, -5.782], [-1.915, 6.821, -5.796], [-1.922, 1.345, -5.749], [1.927, 1.339, -5.744], [-3.843, 5.464, -5.743], [-0.002, -0.017, -5.795], [0.004, 5.457, -5.748], [3.851, 5.436, -5.78], [-3.846, 4.08, -3.846], [0.0, 9.519, -3.846], [0.0, 4.08, -3.846], [3.846, 4.08, -3.846], [-1.923, 8.159, -3.846], [1.923, 2.72, -3.846], [1.923, 8.159, -3.846], [-1.923, 2.72, -3.846], [-1.923, 6.8, -1.923], [1.923, 1.36, -1.923], [1.923, 6.8, -1.923], [-1.923, 1.36, -1.923], [-7.693, 5.44, -1.923], [3.846, 5.44, -1.923], [-3.846, 5.44, -1.923], [0.0, 5.44, -1.923], [0.0, 9.519, 0.0], [3.846, 4.08, 0.0], [-3.846, 4.08, 0.0], [0.0, 4.08, 0.0], [1.923, 2.72, 0.0], [-1.923, 2.72, 0.0], [-1.923, 8.159, 0.0], [1.923, 8.159, 0.0], [1.923, 1.36, 1.923], [-1.923, 1.36, 1.923], [-1.923, 6.8, 1.923], [1.923, 6.8, 1.923], [3.846, 5.44, 1.923], [0.0, 5.44, 1.923], [-7.693, 5.44, 1.923], [-3.846, 5.44, 1.923], [3.846, 4.08, 3.846], [0.0, 4.08, 3.846], [0.0, 9.519, 3.846], [-3.846, 4.08, 3.846], [-1.923, 2.72, 3.846], [1.923, 8.159, 3.846], [1.923, 2.72, 3.846], [-1.923, 8.159, 3.846], [-1.921, 1.379, 5.796], [1.921, 6.777, 5.745], [1.918, 1.365, 5.782], [-1.927, 6.784, 5.749], [-0.008, 5.419, 5.796], [-3.846, 5.433, 5.782], [3.844, 5.46, 5.745], [-0.002, 0.015, 5.75], [0.036, 9.454, 7.594], [-1.968, 8.223, 7.594], [3.811, 4.093, 7.64], [1.95, 8.143, 7.64], [-3.841, 4.059, 7.708], [1.908, 2.738, 7.709], [-0.031, 4.104, 7.778], [-1.901, 2.693, 7.779], [0.101, 10.684, 9.542], [-2.037, 6.99, 9.539], [-0.106, 5.655, 9.578], [5.862, 6.579, 9.578], [1.937, 6.827, 9.561], [3.82, 5.408, 9.561], [-3.703, 5.317, 9.681], [1.768, 1.478, 9.68], [-3.219, 3.935, 11.765], [1.278, 2.855, 11.765], [-4.817, 6.115, 11.762], [0.42, 9.82, 11.779], [-2.362, 7.85, 11.777], [3.768, 4.779, 11.827], [1.984, 7.454, 11.827], [-1.403, 1.332, 11.882], [-0.54, 5.458, 11.881], [5.893, 4.581, 13.237], [-0.142, 7.648, 13.238], [1.619, 5.168, 13.234], [4.133, 7.062, 13.237], [-0.972, 3.395, 13.232], [3.308, 2.752, 13.288], [-5.25, 4.039, 13.288], [-2.683, 5.834, 13.32], [0.741, 0.957, 13.321], [1.168, 3.072, 13.99], [-3.111, 3.718, 13.989], [3.749, 4.911, 13.981], [2.002, 7.318, 13.981], [-4.817, 6.115, 14.021], [-0.53, 5.515, 14.003], [-1.412, 1.275, 14.004], [0.308, 9.742, 14.006], [-2.25, 7.927, 14.006], [2.875, 6.114, 14.915], [0.318, 4.291, 14.93], [-2.26, 2.499, 14.93], [1.155, 8.527, 14.944], [4.596, 3.702, 14.944], [-1.385, 6.727, 14.958], [7.137, 5.503, 14.958], [2.018, 1.886, 14.98], [-3.96, 4.904, 14.98], [5.007, 5.82, 15.602], [0.743, 6.409, 15.602], [2.453, 4.001, 15.607], [3.298, 8.228, 15.608], [-0.124, 2.186, 15.618], [-1.818, 4.604, 15.618], [-0.971, 8.835, 15.619], [-3.529, 7.022, 15.636], [-6.106, 5.207, 15.636], [4.586, 3.698, 17.268], [2.019, 1.882, 17.277], [7.146, 5.509, 17.272], [2.875, 6.115, 17.256], [0.314, 4.302, 17.263], [-2.258, 2.489, 17.264], [1.163, 8.531, 17.269], [-1.396, 6.72, 17.272], [-3.962, 4.907, 17.277], [2.449, 4.0, 17.924], [-0.118, 2.185, 17.928], [5.01, 5.814, 17.923], [0.739, 6.416, 17.924], [-1.825, 4.605, 17.927], [3.3, 8.229, 17.924], [-0.972, 8.834, 17.928], [-3.535, 7.022, 17.934], [-6.101, 5.207, 17.934], [3.303, 2.791, 18.934], [0.737, 0.977, 18.936], [5.866, 4.604, 18.932], [1.594, 5.208, 18.93], [-0.972, 3.395, 18.931], [4.155, 7.021, 18.931], [-0.116, 7.625, 18.933], [-2.679, 5.813, 18.937], [-5.246, 3.998, 18.935], [1.166, 3.095, 19.591], [-1.398, 1.281, 19.593], [3.728, 4.905, 19.59], [-0.544, 5.508, 19.595], [-3.107, 3.696, 19.592], [2.021, 7.324, 19.593], [-2.255, 7.927, 19.595], [-4.819, 6.114, 19.597], [0.311, 9.743, 19.594], [3.303, 2.791, 21.241], [0.737, 0.976, 21.242], [5.866, 4.604, 21.239], [1.592, 5.21, 21.241], [-0.973, 3.395, 21.243], [4.155, 7.022, 21.244], [-0.118, 7.624, 21.244], [-2.68, 5.814, 21.245], [-5.247, 3.998, 21.243], [1.164, 3.093, 21.902], [-1.398, 1.281, 21.9], [3.727, 4.906, 21.898], [-0.546, 5.51, 21.905], [-3.108, 3.697, 21.904], [2.02, 7.323, 21.905], [-2.255, 7.927, 21.901], [-4.818, 6.114, 21.903], [0.311, 9.741, 21.899], [2.019, 1.884, 22.908], [7.149, 5.511, 22.902], [4.583, 3.696, 22.902], [0.309, 4.302, 22.912], [-2.252, 2.489, 22.911], [2.873, 6.114, 22.908], [-1.401, 6.718, 22.912], [-3.962, 4.905, 22.912], [1.166, 8.533, 22.908], [-0.115, 2.188, 23.567], [5.01, 5.811, 23.558], [2.444, 3.998, 23.564], [-1.827, 4.603, 23.58], [3.306, 8.23, 23.572], [0.734, 6.417, 23.572], [-3.538, 7.02, 23.568], [-6.098, 5.209, 23.564], [-0.971, 8.836, 23.558]]}}], "notes_on_the_results": {"notes": ["the search could add or remove atoms at the chemical potentials given, as if from a reservoir, and the interface energy includes what that gained; had the two crystals been their only source, with pure elements left over, the same cells would give 1.69 J/m², or less if those elements reacted in turn"]}, "run_times": ["structure search with the learned potential PET-MAD, 7 runs (108 to 253 atoms): 631 to 1,823 s each on 16 vCPUs (AMD EPYC, Intel Xeon).", "r²SCAN relaxation in our DFT code (250 atoms): 178 s on 16 vCPUs (AMD EPYC).", "r²SCAN single point in our DFT code (250 atoms): 1,620 s on 60 vCPUs (Intel Xeon)."]}